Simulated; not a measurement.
{"formula": "TaNb2W", "space_group": "P2/m", "property": "Bader charges", "method": {"name": "r²SCAN, with Bader's analysis of the density", "program": "our DFT code", "known_error": "In our tests on over 100 crystals, our DFT code's and VASP's mean charges of an element differed by 0.01 e in the median, and by about 0.3 e at most, in perchlorates, where our DFT code's match a calculation with all the electrons."}, "notes": ["A Bader charge is not an oxidation state: in a salt it's usually smaller, and in an alloy it also counts how the atoms share the space.", "Our own script averages the atoms' charges, and gives any maximum of the density on a bond between two like atoms of a non-metal or metalloid to those atoms.", "Electrons between the atoms, as in an electride, count as an atom's unless the density has a maximum there.", "The values leave out spin–orbit coupling."], "caution": "The crystal's structure or ground state is in some doubt; see the notes after the results.", "structure": {"cell": {"a": 2.829, "b": 4.653, "c": 5.373, "beta": 100.77}, "sites": [["Ta", "1a", 0, 0, 0], ["Nb", "2n", 0.2609, 0.5, 0.7464], ["W", "1g", 0.5, 0, 0.5]], "relaxed_in": "r²SCAN", "starting_structure": "a calculated one from the Alexandria database"}, "values": {"mean_charges_e": {"Ta": 0.15, "Nb": 0.32, "W": -0.79}, "mean_basin_volumes_Å3": {"Ta": 17.3, "Nb": 16.0, "W": 20.1}}, "ground_state": {"method": "r²SCAN", "program": "our DFT code", "energy_above_hull_meV_per_atom": 31, "magnetic_order": "none"}, "notes_on_the_results": {"notes": ["The remaining notes are on the crystal's structure and ground state.", "Another structure of this formula, one from OQMD in space group F-43m, lies 11 meV per atom below the crystal."]}, "run_times": {"this_property": ["Our DFT code, r²SCAN single point with Bader charges (4 atoms, 2,800 k-points): 11 s on 16 vCPUs (AMD EPYC)."]}}